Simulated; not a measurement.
{"formula": "CoNbO4", "space_group": "C2/m", "property": "point defect", "of": {"defect": "Co vacancy"}, "method": {"name": "HSE06 supercell at one k-point, with the atoms held where r²SCAN left them after a search in PBEsol, and corrected for its size", "program": "VASP 6.6.1, with our DFT code for the band gap and the permittivities, and pydefect 0.10.1 for the correction"}, "notes": ["Charges from +1 to −3 were calculated, in a supercell of 96 atoms whose images lie 10.0 Å apart. There, at one mean-value k-point, away from Γ, VASP relaxed 40 defect structures with PBEsol, and then, with r²SCAN, the best at each charge that the defect held. A relaxation stops, often at its first step in the second functional, once it is predicted to gain under 4 meV more in the first or 8 meV in the second, and that gain is counted. One that runs out of steps may have up to 50 meV left. The size correction (after Kumagai and Oba) uses a static permittivity of 8.9 to 18.2 by axis.", "Only the nearest neighbours are listed, so longer bonds may be left out. The host's Co may turn high-spin beside a defect, which wasn't sought, so lower states may have been missed.", "The remaining notes are on the crystal's structure and ground state.", "The gap in r²SCAN is typically 20 to 30% too narrow, by our tests."], "caution": "Some of these results are doubtful; see the notes after them.", "values": {"host_band_gap_eV": 3.37, "stable_charges": [1, 0, -2, -3], "transition_levels": [{"charges": "+1/0", "above_valence_band_eV": 0.06, "below_conduction_band_eV": 3.31}, {"charges": "0/-2", "above_valence_band_eV": 1.34, "below_conduction_band_eV": 2.03}, {"charges": "-2/-3", "above_valence_band_eV": 1.67, "below_conduction_band_eV": 1.69}]}, "structure": {"cell": {"a": 12.076, "b": 3.794, "c": 6.447, "beta": 107.84}, "sites": [["Co", "4i", 0.2047, 0, 0.3278], ["Nb", "4i", 0.1048, 0, 0.7371], ["O", "4i", 0.0571, 0, 0.3623], ["O", "4i", 0.1438, 0, 0.0272], ["O", "4i", 0.2635, 0, 0.6384], ["O", "4i", 0.3582, 0, 0.3021]], "relaxed_in": "r²SCAN", "starting_structure": "a measured one from the Crystallography Open Database"}, "ground_state": {"method": "r²SCAN", "program": "our DFT code", "energy_above_hull_meV_per_atom": 38, "magnetic_order": "none"}, "notes_on_the_results": {"notes": ["VASP then ran HSE06 on five of the defect's structures and on the perfect cell, with the atoms held. Those are the states that were stable in r²SCAN or might become so, and the hybrid hasn't tested any other charge. The valence-band top is the perfect cell's highest level, moved by r²SCAN's step from its k-point to the true top, and the gap of 3.4 eV is HSE06's by our DFT code.", "As the Fermi level rises through the gap, the defect's charge goes from +1 to 0, then −2, then −3. (+1/0) lies 0.06 eV above the valence-band top and 3.31 eV below the conduction-band bottom. (0/−2) lies 1.34 eV above the valence-band top and 2.03 eV below the conduction-band bottom. It takes more than one electron at once (negative U), and there the charge −1 lies 0.11 eV higher. (−2/−3) lies 1.67 eV above the valence-band top and 1.69 eV below the conduction-band bottom.", "Counting from the valence-band top, the study from r²SCAN's energies, in the same gap, has (+1/0) at 0.29 eV; (0/−1) at 0.70 eV; (−1/−2) at 1.87 eV; (−2/−3) at 2.51 eV.", "At a charge of −3, its 6 nearest O (at first 1.85 to 1.93 Å away) move by up to 0.4 Å outwards. At a charge of −2, with one unpaired electron and 48% of the atoms' spin on one O, its 6 nearest O (at first 1.85 to 1.93 Å away) move by up to 0.3 Å outwards. At a charge of 0, with one unpaired electron and 78% of the atoms' spin on one Co, its 6 nearest O (at first 1.85 to 1.93 Å away) move by up to 0.3 Å outwards and 0.2 Å inwards, and two O have formed a bond of 1.41 Å. At a charge of +1, one O atom nearby moves 1.4 Å towards the site, and then has 1 O at 1.37 Å.", "At a charge of +1, HSE06 leaves a force of 3.0 eV/Å, net of any in the perfect cell, on an atom, so that state might gain up to some tenths of an eV by relaxing.", "At a charge of −1 or above, the vacancy's holes can bond the anions around it in many ways. So further starting structures brought those anions together, or moved one towards the empty site. The most promising new structures, if any, were also relaxed in r²SCAN, and count where it finds them clearly lower. A still lower one isn't ruled out. Not every starting structure settled in the search for a distortion that traps a hole at a charge of −3, so a lower state at a charge of −2 may have been missed.", "The level (+1/0) lies so near the valence-band top that the charge +1 may not be stable. HSE06 may make the gap of a non-magnetic compound of Co far too wide, as it does pyrite's by over 1 eV, so levels may lie nearer one edge or both than is given.", "The remaining notes are on the crystal's structure and ground state.", "Learned potentials relaxed some other structures of this formula and put them higher, and DFT didn't calculate them, so one may still be lower."], "on_the_method": {"known_error": "This sort of defect wasn't checked systematically, but donors' levels deeper than 0.1 eV were 0.3 eV from measured ones on average, and anion vacancies' 0.5 eV."}}, "run_times": {"this_property": ["Our DFT code, r²SCAN single point (12 atoms, 72 k-points): 6 s on 4 vCPUs (AMD EPYC).", "Our DFT code, HSE06 single point with band energies (12 atoms, 135 k-points, bands at 4 k-points): 2.2 min on 16 vCPUs (AMD EPYC).", "Our DFT code, r²SCAN single point with band energies (12 atoms, 128 k-points, bands at 4 k-points): 12 s on 4 vCPUs (AMD EPYC).", "Our DFT code, r²SCAN DFPT Γ-point phonons, permittivity and Born charges with their ground state (12 atoms, 160 k-points, further k-points of its own for the field's response): 1.7 min on 16 vCPUs (AMD EPYC).", "pydefect, finite-size charge corrections, 47 runs: 2 to 4 s each on 4 vCPUs, summing to 2.3 min.", "Its runs, timed or not, include those on the perfect crystal, and the semilocal search for the defect's structures."]}}